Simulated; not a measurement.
{"formula": "La2Si2O7", "space_group": "C2/m", "property": "point defect", "of": {"defect": "Eu on La's site"}, "method": {"name": "HSE06 supercell at one k-point, with the atoms held where r²SCAN left them after a search in PBEsol, and corrected for its size", "program": "VASP 6.6.1, with our DFT code for the band gap and the permittivities, and pydefect 0.10.1 for the correction", "known_error": "Levels of a 4f shell weren't checked against measurement, but in r²SCAN Eu's lay 1.1 and 2.9 eV nearer the valence band, in two crystals, than an empirical model of spectra puts them."}, "notes": ["Charges from +2 to −2 were calculated, in a supercell of 66 atoms whose images lie 9.5 Å apart. There, at one mean-value k-point, away from Γ, VASP relaxed 17 defect structures with PBEsol, and then, with r²SCAN, the best at each charge that the defect held. A relaxation stops, often at its first step in the second functional, once it is predicted to gain under 4 meV more in the first or 8 meV in the second, and that gain is counted. One that runs out of steps may have up to 50 meV left. The size correction (after Kumagai and Oba) uses a static permittivity of 9.8 to 11.5 by axis.", "Each charge's spin was set by Hund's rule. An electron that might trap itself beside it wasn't sought. Only the nearest neighbours are listed, so longer bonds may be left out.", "The remaining notes are on the crystal's structure and ground state.", "The gap in r²SCAN is typically 20 to 30% too narrow, by our tests."], "caution": "Some of these results are doubtful; see the notes after them.", "values": {"host_band_gap_eV": 6.22, "stable_charges": [0, -1], "transition_levels": [{"charges": "0/-1", "above_valence_band_eV": 4.0, "below_conduction_band_eV": 2.22}]}, "structure": {"cell": {"a": 7.269, "b": 9.497, "c": 4.771, "beta": 100.81}, "sites": [["La", "4g", 0, 0.3029, 0], ["Si", "4i", 0.2116, 0, 0.4194], ["O", "2c", 0, 0, 0.5], ["O", "4i", 0.3647, 0, 0.7146], ["O", "8j", 0.2344, 0.1415, 0.2347]], "relaxed_in": "r²SCAN", "starting_structure": "a calculated one from the Alexandria database"}, "ground_state": {"method": "r²SCAN", "program": "our DFT code", "energy_above_hull_meV_per_atom": 62, "magnetic_order": "none"}, "notes_on_the_results": {"notes": ["VASP then ran HSE06 on three of the defect's structures and on the perfect cell, with the atoms held. Those are the states that were stable in r²SCAN or might become so, with any other spin that lay lowest in PBEsol but that neither of the two could hold, and the hybrid hasn't tested any other charge. The valence-band top is the perfect cell's highest level, moved by r²SCAN's step from its k-point to the true top, and the gap of 6.2 eV is HSE06's by our DFT code.", "As the Fermi level rises through the gap, the defect's charge goes from 0 to −1. (0/−1) lies 4.00 eV above the valence-band top and 2.22 eV below the conduction-band bottom. No positive state was found to be stable in the gap (though the crossing (+1/0) lies only 0.10 eV inside the valence band).", "Counting from the valence-band top, the study from r²SCAN's energies, in the same gap, has (+1/0) at 0.71 eV; (0/−1) at 3.82 eV.", "At a charge of 0, with six unpaired electrons and 99% of the atoms' spin on one Eu, it has 6 O at 2.31 to 2.38 Å, where La had 6 O at 2.41 to 2.46 Å. At a charge of −1, with seven unpaired electrons and 99% of the atoms' spin on one Eu, it has 6 O at 2.45 to 2.54 Å, where La had 6 O at 2.41 to 2.46 Å.", "Where Eu has a partly filled d or f shell, its levels are less sure, since its structures and spins come from semilocal functionals, and a hybrid too can misplace such a shell. Spin–orbit coupling is left out, though it is strong in the f shell of Eu. Much of the conduction-band bottom lies on La, whose 4f levels r²SCAN misplaces, so the defect's levels are less sure than usual.", "HSE06 often makes so wide a gap too narrow, by a few tenths of an eV or, in the widest, by over 2 eV, so levels may lie further from one edge or both than is given, and one just inside the true gap may be missed.", "The remaining notes are on the crystal's structure and ground state.", "The crystal lies 62 meV per atom above another structure of this formula, in space group P4_1."]}, "run_times": {"this_property": ["Our DFT code, r²SCAN single point (11 atoms, 75 k-points): 8 s on 4 vCPUs (AMD EPYC).", "Our DFT code, HSE06 single point with band energies (11 atoms, 36 k-points, bands at 3 k-points): 42 s on 16 vCPUs (AMD EPYC).", "Our DFT code, r²SCAN single point with band energies (11 atoms, 135 k-points, bands at 4 k-points): 10 s on 4 vCPUs (AMD EPYC).", "Our DFT code, r²SCAN DFPT Γ-point phonons, permittivity and Born charges with their ground state (11 atoms, 75 k-points, further k-points of its own for the field's response): 17 s on 16 vCPUs (AMD EPYC).", "pydefect, finite-size charge corrections, 19 runs: 2 to 3 s each on 4 vCPUs, summing to 39 s.", "Its runs, timed or not, include those on the perfect crystal, and the semilocal search for the defect's structures."]}}